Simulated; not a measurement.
{"formula": "Cs2H2Te", "space_group": "C2/c", "property": "electric field gradients and quadrupole couplings", "method": {"name": "r²SCAN+rVV10", "program": "dft", "known_error": "In our tests on 74 crystals, 83 quadrupole couplings of various elements lay typically 10% from the measured ones, and within 25% four times in five, though small ones can be far off."}, "notes": ["The gradients are for atoms at rest. Vzz is the tensor's principal value of largest size. A coupling is the size of eQVzz/h, for the isotope's tabulated quadrupole moment Q (Stone, IAEA, INDC(NDS)-0833, 2021).", "Spin–orbit coupling is left out, which can move the gradients at and beside Te. In our tests it moved some heavy elements' by next to nothing, and Bi's in Bi₂Se₃ by over half.", "Our tests had no ²H.", "The remaining notes are on the crystal's structure and ground state.", "The gap in r²SCAN+rVV10 is typically 20 to 30% too narrow, by our tests.", "With spin–orbit coupling a gap in r²SCAN+rVV10 is usually too narrow, so it needn't be nearer the real one than the gap without."], "values": {"sites": {"Cs": {"Vzz_1e21_V_per_m2": 2.01, "asymmetry": 0.01, "Vzz_axis": "at 61° to the line to its nearest atom, an H", "isotope": "133Cs", "quadrupole_coupling_size_MHz": 0.167, "highest_NQR_line_MHz": 0.036}, "H": {"Vzz_1e21_V_per_m2": 3.1, "asymmetry": 0.0, "isotope": "2H", "quadrupole_coupling_size_MHz": 0.214, "highest_NQR_line_MHz": 0.161}, "Te": {"Vzz_1e21_V_per_m2": -0.75, "asymmetry": 0.23}}}, "structure": {"cell": {"a": 10.992, "b": 6.208, "c": 10.745, "beta": 110.89}, "sites": [["Cs", "8f", 0.1278, 0.2291, 0.1287], ["H", "8f", 0.2245, 0.2923, 0.4851], ["Te", "4e", 0, 0.7247, 0.25]], "relaxed_in": "r²SCAN+rVV10", "starting_structure": "a calculated one from the Alexandria database"}, "ground_state": {"method": "r²SCAN+rVV10", "program": "dft", "energy_above_hull_meV_per_atom": 0, "magnetic_order": "none"}, "notes_on_the_results": {"notes": ["Among the atoms of Cs, Vzz lies along 2 different directions."]}, "run_times": {"this_property": ["r²SCAN+rVV10 single point with electric field gradients (10 atoms, 108 k-points): 22 s on 4 vCPUs (AMD EPYC)."]}}